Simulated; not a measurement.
{"formula": "Sr2Ag4ZnSn3", "space_group": "P-4m2", "property": "plasma frequency and Fermi velocity", "method": {"name": "r²SCAN", "program": "The DFT code and BoltzTraP2 26.3.1", "known_error": "In our tests on 28 metals, its plasma frequencies missed the measured ones by 13% in the median and were mostly too high, most of all in the magnets Fe and FeSn, at 1.7 and 2.6 times the measured."}, "notes": ["BoltzTraP2 interpolated the bands from 1350 irreducible k-points. The sums over the Fermi surface are at 300 K, without spin–orbit coupling. The plasma frequency is Drude's, unscreened. All electrons are taken to have one mean free path λ, which isn't calculated. Correlations that make electrons heavier are left out."], "values": {"plasma_frequency_eV": 4.75, "rms_fermi_velocity_1e5_m_per_s": 6.89, "resistivity_times_mean_free_path_1e-16_ohm_m2": 16.4, "lowest_plasma_frequency_eV": 4.11, "highest_plasma_frequency_eV": 5.04, "resistivity_times_mean_free_path_along_best_axis_1e-16_ohm_m2": 14.2, "resistivity_times_mean_free_path_along_worst_axis_1e-16_ohm_m2": 23.6}, "structure": {"cell": {"a": 4.631, "c": 11.433}, "sites": [["Sr", "2g", 0, 0.5, 0.2479], ["Ag", "1a", 0, 0, 0], ["Ag", "1b", 0.5, 0.5, 0], ["Ag", "2g", 0, 0.5, 0.6266], ["Zn", "1c", 0.5, 0.5, 0.5], ["Sn", "1d", 0, 0, 0.5], ["Sn", "2g", 0, 0.5, 0.8639]], "relaxed_in": "r²SCAN", "starting_structure": "a calculated one from the Alexandria database"}, "ground_state": {"method": "r²SCAN", "program": "dft", "energy_above_hull_meV_per_atom": 49, "magnetic_order": "none"}, "notes_on_the_results": {"notes": ["The plasma frequency is 5.04 eV in the ab plane and 4.11 along c, with a root mean square of 4.75. On their own k-mesh, these sums have 0.45 states per eV and atom at the Fermi level.", "The resistivity times λ is 14.2 × 10⁻¹⁶ Ω m² in the ab plane and 23.6 along c, with a harmonic mean of 16.4."]}, "run_times": {"this_property": ["r²SCAN single point with band energies (10 atoms, 196 k-points, bands at 40 k-points): 49 s on 4 vCPUs (AMD EPYC).", "r²SCAN single point with band energies, 9 runs (10 atoms, 196 k-points): from 17 s (bands at 92 k-points) to 50 s (bands at 320 k-points) on 16 vCPUs, summing to 5.2 min.", "BoltzTraP2, band interpolation and Boltzmann transport, 5 runs (10 atoms, 6 bands): from 6 s (40 irreducible k-points) to 17 s (1,350 irreducible k-points) on 4 vCPUs (AMD EPYC), summing to 43 s.", "Together these used 89 vCPU-minutes."]}}